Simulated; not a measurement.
{"formula": "V2(PO4)3", "space_group": "P-1", "property": "electric field gradients and quadrupole couplings", "method": {"name": "r²SCAN+U (U = 1 eV on V)", "program": "dft", "known_error": "In our tests on 74 crystals, none a known magnet or with a U, 83 quadrupole couplings lay typically 10% from the measured ones, but small ones can be far off, and in four salts with nearly degenerate d orbitals Fe's Mössbauer splittings were mostly 1.6 to 3 times too large."}, "notes": ["The gradients are for atoms at rest. Vzz is the tensor's principal value of largest size. A coupling is the size of eQVzz/h, for the isotope's tabulated quadrupole moment Q (Stone, IAEA, INDC(NDS)-0833, 2021). A site's number counts its element's sites in the structure's order.", "The gradients are those of the magnetic state, whose order, uneven filling of the orbitals or slight distortion can give a site a gradient or an asymmetry that the structure's symmetry forbids. Where it makes a site's atoms differ, the largest is given. An NQR line leaves out the hyperfine field of that order, which would split it.", "The remaining notes are on the crystal's structure and ground state.", "r²SCAN+U can choose the wrong magnetic order, or give one to a crystal that really has none.", "A U can give moments to a compound with one d electron that really has none, as it does the metal SrVO₃, and VO₂, whose ions really pair."], "caution": "Some of these results are doubtful; see the notes after them.", "structure": {"cell": {"a": 8.286, "b": 8.318, "c": 8.601, "alpha": 61.39, "beta": 61.51, "gamma": 60.27}, "sites": [["V", "2i", 0.1398, 0.1332, 0.0838], ["V", "2i", 0.354, 0.3627, 0.4272], ["P", "2i", 0.0235, 0.4673, 0.2538], ["P", "2i", 0.2489, 0.9702, 0.7509], ["P", "2i", 0.4685, 0.7507, 0.2512], ["O", "2i", 0.0088, 0.3637, 0.9224], ["O", "2i", 0.0917, 0.9044, 0.7714], ["O", "2i", 0.0992, 0.2741, 0.2171], ["O", "2i", 0.1618, 0.5298, 0.5807], ["O", "2i", 0.1871, 0.4676, 0.2918], ["O", "2i", 0.1932, 0.992, 0.9402], ["O", "2i", 0.2315, 0.1653, 0.5984], ["O", "2i", 0.2684, 0.9107, 0.235], ["O", "2i", 0.3736, 0.1846, 0.9252], ["O", "2i", 0.4476, 0.813, 0.716], ["O", "2i", 0.4763, 0.5585, 0.265], ["O", "2i", 0.4882, 0.7436, 0.4227]], "relaxed_in": "r²SCAN+U (U = 1 eV on V)", "starting_structure": "a calculated one from the Alexandria database"}, "values": {"sites": {"V1": {"Vzz_1e21_V_per_m2": 1.02, "asymmetry": 0.55, "Vzz_axis": "at 78° to its shortest bond (to O)", "isotope": "51V", "quadrupole_coupling_size_MHz": 1.28, "highest_NQR_line_MHz": 0.266}, "V2": {"Vzz_1e21_V_per_m2": 7.44, "asymmetry": 0.06, "Vzz_axis": "towards a neighbouring O", "isotope": "51V", "quadrupole_coupling_size_MHz": 9.36, "highest_NQR_line_MHz": 2.0}, "P1": {"Vzz_1e21_V_per_m2": -1.61, "asymmetry": 0.93}, "P2": {"Vzz_1e21_V_per_m2": 2.51, "asymmetry": 0.82}, "P3": {"Vzz_1e21_V_per_m2": -2.02, "asymmetry": 0.68}, "O1": {"Vzz_1e21_V_per_m2": 10.4, "asymmetry": 0.11, "isotope": "17O", "quadrupole_coupling_size_MHz": 6.44, "highest_NQR_line_MHz": 1.93}, "O2": {"Vzz_1e21_V_per_m2": 9.23, "asymmetry": 0.12, "isotope": "17O", "quadrupole_coupling_size_MHz": 5.71, "highest_NQR_line_MHz": 1.71}, "O3": {"Vzz_1e21_V_per_m2": 9.63, "asymmetry": 0.11, "isotope": "17O", "quadrupole_coupling_size_MHz": 5.96, "highest_NQR_line_MHz": 1.78}, "O4": {"Vzz_1e21_V_per_m2": 9.59, "asymmetry": 0.11, "isotope": "17O", "quadrupole_coupling_size_MHz": 5.93, "highest_NQR_line_MHz": 1.78}, "O5": {"Vzz_1e21_V_per_m2": 9.53, "asymmetry": 0.07, "isotope": "17O", "quadrupole_coupling_size_MHz": 5.9, "highest_NQR_line_MHz": 1.77}, "O6": {"Vzz_1e21_V_per_m2": 9.87, "asymmetry": 0.12, "isotope": "17O", "quadrupole_coupling_size_MHz": 6.11, "highest_NQR_line_MHz": 1.83}, "O7": {"Vzz_1e21_V_per_m2": 9.87, "asymmetry": 0.26, "isotope": "17O", "quadrupole_coupling_size_MHz": 6.11, "highest_NQR_line_MHz": 1.81}, "O8": {"Vzz_1e21_V_per_m2": 9.5, "asymmetry": 0.15, "isotope": "17O", "quadrupole_coupling_size_MHz": 5.88, "highest_NQR_line_MHz": 1.76}, "O9": {"Vzz_1e21_V_per_m2": 10.3, "asymmetry": 0.18, "isotope": "17O", "quadrupole_coupling_size_MHz": 6.38, "highest_NQR_line_MHz": 1.9}, "O10": {"Vzz_1e21_V_per_m2": 9.97, "asymmetry": 0.32, "isotope": "17O", "quadrupole_coupling_size_MHz": 6.17, "highest_NQR_line_MHz": 1.82}, "O11": {"Vzz_1e21_V_per_m2": 9.6, "asymmetry": 0.04, "isotope": "17O", "quadrupole_coupling_size_MHz": 5.94, "highest_NQR_line_MHz": 1.78}, "O12": {"Vzz_1e21_V_per_m2": 9.69, "asymmetry": 0.12, "isotope": "17O", "quadrupole_coupling_size_MHz": 6.0, "highest_NQR_line_MHz": 1.79}}}, "ground_state": {"method": "r²SCAN+U", "program": "dft", "energy_above_hull_meV_per_atom": 25, "magnetic_order": "ferromagnetic", "kind_of_order_is_decided_in_this_method": false}, "notes_on_the_results": {"notes": ["By Löwdin's projections, V1's d orbitals hold 3.04 electrons, and dxy + dx²−y² − (dxz + dyz)/2 − dz² is +0.01, with z along the axis of Vzz; V2's d orbitals hold 3.02 electrons, and dxy + dx²−y² − (dxz + dyz)/2 − dz² is +0.60, with z along the axis of Vzz. These counts move charge from anions to cations, so they compare only between sites with like neighbours, and to about 0.03 electron. A positive imbalance makes Vzz more positive, but uneven p orbitals, which aren't counted, often outweigh it.", "Where the asymmetry is near 1, Vzz's sign and axis say little.", "The remaining notes are on the crystal's structure and ground state.", "The magnetic order is undecided, since the lowest states are too close to rank with confidence.", "The electrons with a U may settle in several states, and this is the lowest that a search found in this cell."]}, "run_times": {"this_property": ["r²SCAN+U single point with electric field gradients (34 atoms, 120 k-points, spin-polarised): 85 s on 16 vCPUs (AMD EPYC).", "r²SCAN+U single point (34 atoms, 120 k-points, spin-polarised): 83 s on 16 vCPUs (AMD EPYC).", "Together these used 45 vCPU-minutes."]}}